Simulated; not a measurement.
{"formula": "Cs2Np2VSe6", "space_group": "C2/m", "property": "orbital make-up of the electronic states", "method": {"name": "r²SCAN+rVV10, with Löwdin's projections of the states", "program": "our DFT code", "known_error": "In our tests on 61 crystals, our DFT code and VASP agreed within 0.05 eV on a centre and 1 point on a share nine times in ten, but another choice of orbitals often changes a share by 10 to 60% of itself, and typically moves a centre by 0.1 eV, or by 0.3 for an early metal's d and 0.7 for a metal's p."}, "notes": ["Our DFT code projects the states on free atoms' orbitals, made orthogonal by Löwdin's method, and our own script averages over energy, so counts and shares are approximate.", "A shell's centre is the mean energy of the middle 80% of its filled states, over all its element's atoms, and its marks are the means around their 10% and 90% points. Its count includes its share of the bonds, so a formally empty shell has one too.", "Energies are from the valence-band top, and states are counted down to −12 eV, or −17 for Cs 5p, Np 6d, V 3d and Se 4p. A shell may have gaps between its marks, so its centre is a mean and needn't be a level. Weight in a distant band can pull a mark far out, and the centre too.", "In reality the 5f states of Np are much changed by spin–orbit coupling and by correlation, which are left out, so their figures are only a rough guide.", "The shares of the highest filled and the lowest empty state are means over any states that are degenerate with them. Those within 0.3 eV can differ, since a flatter band nearby can outweigh that state.", "The rest of the states lies in shells that aren't named, such as most elements' outer s, or in no orbital, as between the atoms. Most metals' empty p shells aren't projected on, so their neighbours' counts and shares take in part of that weight.", "The empty d shell of Cs isn't projected on, so the other atoms' shares take in part of that weight.", "The d shell of Np is wide enough to take in part of the neighbours' states, so its weight in the filled states can be too high.", "These states are calculated without spin–orbit coupling, which would split Cs 5p and Se 4p.", "The remaining notes are on the crystal's structure and ground state.", "A partly filled 5f shell has several states in r²SCAN, and a calculation can end in one that is up to 0.1 eV per atom above the lowest, with another gap and another ranking of the magnetic orders.", "The ground state's moments on neptunium are the spins alone, without the orbital moments that spin–orbit coupling brings. The real moments on neptunium, and their order, may be quite different, or they may vanish.", "r²SCAN puts the filled 5f levels of neptunium too high and the empty ones too low, so the real gap may be much wider than r²SCAN's.", "r²SCAN+rVV10 can choose the wrong magnetic order, or give one to a crystal that really has none."], "caution": "The crystal's structure or ground state is in some doubt; see the notes after the results.", "structure": {"cell": {"a": 7.016, "b": 12.035, "c": 8.832, "beta": 105.71}, "sites": [["Cs", "4g", 0, 0.1693, 0], ["Np", "4h", 0, 0.3326, 0.5], ["V", "2c", 0, 0, 0.5], ["Se", "4i", 0.2558, 0, 0.3208], ["Se", "8j", 0.2221, 0.1577, 0.6812]], "relaxed_in": "r²SCAN+rVV10", "starting_structure": "a calculated one from the Alexandria database"}, "values": {"filled_shells": {"Cs 5p": {"electrons_per_atom": 6.0, "centre_eV": -9.11, "lower_mark_eV": -9.5, "upper_mark_eV": -8.8}, "Np 6d": {"electrons_per_atom": 2.2, "centre_eV": null, "lower_mark_eV": null, "upper_mark_eV": -1.9}, "Np 5f": {"electrons_per_atom": 4.0, "centre_eV": -1.17, "lower_mark_eV": -2.2, "upper_mark_eV": -0.6}, "V 3d": {"electrons_per_atom": 3.7, "centre_eV": -0.95, "lower_mark_eV": -3.0, "upper_mark_eV": -0.1}, "Se 4p": {"electrons_per_atom": 4.6, "centre_eV": -2.48, "lower_mark_eV": -3.8, "upper_mark_eV": -1.4}}, "shares_within_0.3_eV_of_the_valence_band_top_percent": {"V 3d": 70, "Np 5f": 17, "Se 4p": 9, "Np 6d": 2, "the rest": 2}, "shares_within_0.3_eV_of_the_conduction_band_bottom_percent": {"Np 5f": 80, "Np 6d": 7, "Se 4p": 6, "V 3d": 5, "the rest": 2}, "shares_of_the_highest_filled_state_percent": {"V 3d": 80, "Se 4p": 9, "Np 5f": 8, "the rest": 3}, "shares_of_the_lowest_empty_state_percent": {"Np 5f": 76, "V 3d": 15, "Np 6d": 6, "Se 4p": 2, "the rest": 2}, "other_spins_edge_below_the_valence_band_top_eV": 1.1, "other_spins_edge_above_the_conduction_band_bottom_eV": 1.02, "top_and_bottom_have_opposite_spins": false}, "ground_state": {"method": "r²SCAN+rVV10", "program": "our DFT code", "energy_above_hull_meV_per_atom": 39, "magnetic_order": "ferromagnetic", "kind_of_order_is_decided_in_this_method": false}, "notes_on_the_results": {"notes": ["Part of Np 6d lies far down, among the s bands, which pull its lower mark down to −12.6 eV, and can pull its centre too, which comes out at −4.24 eV, so neither is given as a value.", "The highest energy at which Cs 5p holds most of the states is −8.77 eV, and the next band begins 4.25 eV above that.", "The remaining notes are on the crystal's structure and ground state.", "The magnetic order is undecided, since the lowest states are too close to rank with confidence."]}, "run_times": {"this_property": ["Our DFT code, r²SCAN+rVV10 single point with density of states (11 atoms, 100 k-points, 700-point k-mesh for the density of states, spin-polarised): 3.5 min on 16 vCPUs (Intel Xeon)."]}}